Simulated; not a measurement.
{"formula": "Fe2Si3", "space_group": "P-4c2", "property": "electric field gradients and quadrupole couplings", "method": {"name": "r²SCAN", "program": "dft", "known_error": "In our tests on 74 crystals, none a known magnet or with a U, 83 quadrupole couplings lay typically 10% from the measured ones, but small ones can be far off, and in four salts with nearly degenerate d orbitals Fe's Mössbauer splittings were mostly 1.6 to 3 times too large."}, "notes": ["The gradients are for atoms at rest. Vzz is the tensor's principal value of largest size. A site's number counts its element's sites in the structure's order.", "The gradients are those of the magnetic state, whose order, uneven filling of the orbitals or slight distortion can give a site a gradient or an asymmetry that the structure's symmetry forbids. Where it makes a site's atoms differ, the largest is given.", "The remaining notes are on the crystal's structure and ground state.", "r²SCAN puts the magnetic metals Cr, Fe and Co too low in energy beside many of their compounds, so one that has been made can seem unstable, most of all where that element is among its competing phases.", "r²SCAN can choose the wrong magnetic order, or give one to a crystal that really has none."], "caution": "The crystal's structure or ground state is in some doubt; see the notes after the results.", "structure": {"cell": {"a": 5.286, "c": 8.384}, "sites": [["Fe", "2a", 0, 0, 0.25], ["Fe", "2d", 0.5, 0.5, 0], ["Fe", "4i", 0, 0.5, 0.1289], ["Si", "4e", 0.3252, 0.3252, 0.25], ["Si", "8j", 0.1474, 0.2912, 0.9098]], "relaxed_in": "r²SCAN", "starting_structure": "a guess, made by putting other elements into a known structure and scaling its cell"}, "values": {"sites": {"Fe1": {"Vzz_1e21_V_per_m2": -6.5, "asymmetry": 0.53, "Vzz_axis": "along c"}, "Fe2": {"Vzz_1e21_V_per_m2": -1.06, "asymmetry": 0.0, "Vzz_axis": "along c"}, "Fe3": {"Vzz_1e21_V_per_m2": 3.63, "asymmetry": 0.4, "Vzz_axis": "at right angles to c"}, "Si1": {"Vzz_1e21_V_per_m2": -5.6, "asymmetry": 0.37}, "Si2": {"Vzz_1e21_V_per_m2": -6.77, "asymmetry": 0.8}}}, "ground_state": {"method": "r²SCAN", "program": "dft", "energy_above_hull_meV_per_atom": 106, "magnetic_order": "ferrimagnetic"}, "notes_on_the_results": {"notes": ["By Löwdin's projections, Fe1's d orbitals hold 7.22 electrons, and dxy + dx²−y² − (dxz + dyz)/2 − dz² is −0.22, with z along the axis of Vzz; Fe2's d orbitals hold 7.16 electrons, and dxy + dx²−y² − (dxz + dyz)/2 − dz² is +0.01, with z along the axis of Vzz; Fe3's d orbitals hold 7.18 electrons, and dxy + dx²−y² − (dxz + dyz)/2 − dz² is +0.09, with z along the axis of Vzz. These counts move charge from anions to cations, so they compare only between sites with like neighbours, and to about 0.03 electron. A positive imbalance makes Vzz more positive, but uneven p orbitals, which aren't counted, often outweigh it.", "The remaining notes are on the crystal's structure and ground state.", "Another structure of this formula, one built by analogy with a form of Ru₂Si₃, in space group Pbcn, lies 26 meV per atom below the crystal.", "Calculated moments can open a gap as narrow as this crystal's in one that is really a metal, as r²SCAN's do in TaSe₂, though a real gap may also be wider."]}, "run_times": {"this_property": ["r²SCAN single point with electric field gradients (20 atoms, 150 k-points, spin-polarised): 2.1 min on 4 vCPUs (AMD EPYC).", "r²SCAN single point (20 atoms, 150 k-points, spin-polarised): 2.5 min on 4 vCPUs (AMD EPYC).", "Together these used 18 vCPU-minutes."]}}